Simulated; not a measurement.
{"formula": "Pt9CuSn2", "space_group": "P4/mmm", "property": "Mössbauer parameters", "of": {"nucleus": "119Sn"}, "method": {"name": "r²SCAN", "program": "dft", "known_error": "In our tests its isomer shifts missed 27 measured ones by 0.12 mm/s on average, and its splittings were typically a quarter off, and too large for tin(II)."}, "notes": ["The parameters are for atoms at rest. Velocities are for the γ ray of 23.87 keV. The splitting has the sign of eQVzz, for the excited level's tabulated quadrupole moment Q of −132 mb (Stone, IAEA, INDC(NDS)-0833, 2021).", "The isomer shift is against CaSnO₃ or SnO₂, from the density at the nucleus by a straight line that is fitted to the measured shifts of 27 sites. How well it ranks similar crystals hasn't been tested.", "Spin–orbit coupling is left out, which can move the gradients at and beside Pt and Sn. In our tests it moved some heavy elements' by next to nothing, and Bi's in Bi₂Se₃ by over half."], "values": {"sites": {"Sn": {"isomer_shift_mm_per_s": 1.38, "quadrupole_splitting_mm_per_s": -0.04, "Vzz_1e21_V_per_m2": 0.48, "asymmetry": 0, "Vzz_axis": "along c"}}}, "structure": {"cell": {"a": 3.972, "c": 11.927}, "sites": [["Pt", "1a", 0, 0, 0], ["Pt", "2e", 0, 0.5, 0.5], ["Pt", "2g", 0, 0, 0.3306], ["Pt", "4i", 0, 0.5, 0.1571], ["Cu", "1c", 0.5, 0.5, 0], ["Sn", "2h", 0.5, 0.5, 0.3244]], "relaxed_in": "r²SCAN", "starting_structure": "a calculated one from the Alexandria database"}, "ground_state": {"method": "r²SCAN", "program": "dft", "energy_above_hull_meV_per_atom": 24, "magnetic_order": "none"}, "notes_on_the_results": {"notes": ["By Löwdin's projections, Sn's valence shell holds 1.44 s and 2.61 p electrons, of which the p orbital along the axis of Vzz holds 0.88 electrons, and the two across it 0.87 each on average. These counts move charge from anions to cations, so they compare only between sites with like neighbours, and to about 0.03 electron. In our tests an imbalance of under 0.2 electron followed the gradient poorly. In a few test crystals an s electron was worth about +3.6 mm/s of shift, and a p electron −0.4."]}, "run_times": {"this_property": ["r²SCAN single point with electric field gradients (12 atoms, 1,014 k-points): 22 s on 16 vCPUs (Intel Xeon).", "r²SCAN single point with electric field gradients (12 atoms, 486 k-points): 35 s on 4 vCPUs (Intel Xeon).", "r²SCAN single point (12 atoms, 486 k-points): 54 s on 4 vCPUs (Intel Xeon).", "Together these used 12 vCPU-minutes."]}}